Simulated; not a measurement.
{"material": "amorphous SiO₂/largely crystalline HfO₂ with an oxide layer of 75% La and 25% Lu", "family": "dipole layers between amorphous silica and largely crystalline hafnia", "design": {"dopant": "Lu", "codopant": "La", "share": 75}, "added_cations_1e14_per_cm2": {"La": 5.44, "Lu": 1.81}, "method": "Learned potentials made this structure. NEP89 quenched the two films, and PET-MAD relaxed them, and then, with every mass set to 25 u, melted the middle of the stack at 5000 K, held it at 3200 K for 4.5 ps, cooled it to 1400 K in 9 ps and then to 100 K, and relaxed it. r²SCAN at 500 eV (PAW, Γ point, dipole correction) then relaxed it for up to 12 steps, towards 0.12 eV/Å. Atoms tagged 0 stayed where the potentials put them, and those tagged 2 moved as one body. The undoped stacks' and crystalline oxides' values were calculated beforehand in the DFT code, with the same PAW files. A threshold shift is the vacuum step of a blank, which is the same stack with a layer of HfO₂, less this stack's.", "check_against_measurements": "This method missed its check: for six elements, differences between mean shifts were 0.32 V off, where 0.25 was allowed and predicting no change gives 0.44. That supports a large change's direction, and not its size. The other quantities are unchecked. No measured shift was compared for Lu.", "limits": "There is no silicon channel, gate metal or fixed charge, and the layer was put at the interface by hand. The potentials have no explicit long-range electrostatics. PET-MAD's energies favour large dipoles more than r²SCAN's do, so it probably exaggerates differences between layers. The slab's free faces can set its gap. The melt's height is fixed by an assumed volume for each oxide, which the added thickness mostly repeats.", "note": "This is one small glass. Its step scatters from glass to glass by 0.6 to 1.2 V, depending on the layer, so only the mean of many is a prediction. A state's shares are as the DFT code divides it among the atoms, and another division would give other shares.", "zero_of_the_shifts": "The blank only adds HfO₂ to HfO₂, which should shift nothing, yet its vacuum step lies 0.26 ± 0.05 V from that of the stack with no layer, for an unknown cause. So the zero of these shifts is unsure by about that much, and those from the blank were mostly more negative than the measured ones.", "threshold_shift_of_all_cells_V": {"mean": -0.518, "standard_error": 0.065, "cells": 128, "mean_from_the_stack_with_no_layer": -0.254}, "r2SCAN": {"vacuum_step_hafnia_less_silica_eV": -0.803, "slab_gap_eV": 4.234, "highest_filled_state_shares": {"O": 0.93, "Si": 0.0, "Hf": 0.02, "La": 0.03, "Lu": 0.02}, "lowest_empty_state_shares": {"O": 0.39, "Si": 0.0, "Hf": 0.61, "La": 0.0, "Lu": 0.0}, "threshold_shift_V": -0.721, "largest_force_left_eV_per_angstrom": 0.175, "dopants": {"La": {"effective_coordination_number": 5.82, "oxygen_bond_angstrom": 2.427, "share_of_its_oxygens_on_Si": 0.5, "share_of_its_oxygens_on_Hf": 0.68}, "Lu": {"effective_coordination_number": 5.27, "oxygen_bond_angstrom": 2.186, "share_of_its_oxygens_on_Si": 0.27, "share_of_its_oxygens_on_Hf": 0.73}}, "Si_O_Si_bridges": 39, "oxygens_on_one_Si": 17, "O_O_bonds": 0}, "structure_from_the_learned_potentials": {"cell_angstrom": [10.5, 10.5, 29.0], "elements": "O Si Si O O O Si O O O O Si O Si Si O Si Si O O O Si Si O O O O O O O O O Si O O O Si Si O O O Si O O O O Si O Si O Si O O O O Si O O Si Si O O Si Si O O Si O Si O O O Hf O O Hf O O Hf O O O Hf Hf Hf O O Hf O O Hf O O Hf O O O Hf O O O O O O Hf Hf O O O O O O O O O O O Hf Hf O O O O O O Hf Hf O O Hf O O Hf Hf Hf O O O O Hf O Hf Hf Hf O La O La O O O Lu Lu O O O La O O La La O La O", "tags": "11011110011110101111101110110111100101000000001100000110011111001001000012212211222112212211122211111112211121121222122111212212221122222111122111111111111111111111", "positions_angstrom": [[1.568, 2.575, 9.354], [1.632, 8.056, 9.224], [0.545, 3.571, 8.671], [1.024, 2.111, 12.076], [10.31, 4.358, 9.819], [7.738, 7.615, 15.321], [7.083, 3.718, 14.188], [4.433, 6.752, 5.084], [5.133, 9.379, 5.58], [8.747, 9.485, 10.708], [4.864, 5.536, 9.309], [9.649, 5.537, 10.608], [9.191, 2.16, 18.128], [8.955, 9.348, 6.721], [4.925, 9.334, 11.812], [5.259, 4.156, 5.14], [2.321, 8.643, 13.209], [0.616, 6.027, 13.228], [3.449, 8.649, 12.012], [5.146, 1.581, 10.02], [8.517, 2.396, 11.289], [8.358, 6.497, 7.975], [4.099, 1.47, 11.277], [6.67, 3.518, 12.633], [6.597, 5.231, 14.618], [4.256, 7.725, 7.522], [8.986, 6.584, 9.504], [9.693, 6.488, 13.871], [6.817, 6.023, 7.898], [3.817, 2.813, 12.059], [2.945, 9.08, 14.686], [1.809, 7.105, 13.367], [5.919, 0.341, 9.316], [9.848, 2.943, 7.697], [9.446, 10.3, 7.935], [4.753, 0.372, 12.318], [4.066, 5.213, 5.518], [1.314, 1.547, 10.596], [5.896, 3.523, 7.551], [5.955, 1.586, 5.625], [10.474, 4.151, 5.408], [6.244, 3.152, 6.005], [1.408, 8.662, 7.758], [2.59, 8.597, 5.517], [10.284, 9.016, 5.796], [8.441, 7.936, 7.295], [7.579, 3.653, 11.289], [10.394, 0.798, 10.126], [6.064, 0.06, 6.239], [7.864, 3.404, 5.818], [1.165, 8.214, 6.225], [2.559, 4.74, 5.071], [1.379, 4.453, 7.574], [7.513, 0.652, 9.29], [2.736, 0.756, 10.648], [1.242, 4.994, 6.022], [0.971, 6.608, 6.054], [2.525, 6.718, 9.149], [8.574, 9.052, 15.19], [9.038, 0.04, 9.511], [5.485, 9.498, 10.231], [6.895, 4.04, 9.854], [9.262, 3.897, 6.483], [3.867, 6.323, 8.311], [0.946, 8.598, 10.455], [5.434, 0.229, 7.739], [4.122, 8.143, 5.924], [0.225, 6.16, 11.602], [6.134, 4.733, 8.612], [9.126, 5.378, 7.124], [7.634, 10.082, 6.082], [3.843, 5.244, 7.118], [1.056, 10.201, 15.236], [5.444, 7.776, 22.112], [5.443, 10.499, 21.919], [0.176, 0.641, 18.58], [8.944, 7.775, 22.111], [7.196, 5.29, 23.874], [0.317, 6.126, 18.494], [1.476, 10.451, 17.228], [8.946, 10.499, 21.92], [0.193, 2.849, 23.924], [8.944, 3.997, 23.501], [8.893, 3.092, 19.906], [8.572, 5.793, 15.47], [3.693, 5.29, 23.874], [8.942, 2.525, 22.111], [5.413, 4.408, 16.335], [3.693, 8.098, 23.926], [7.194, 2.848, 23.929], [8.897, 8.662, 19.806], [7.404, 5.127, 17.024], [2.137, 5.012, 18.665], [8.945, 9.246, 23.502], [0.195, 8.098, 23.925], [0.195, 0.04, 23.876], [4.588, 6.29, 16.24], [1.763, 3.414, 19.803], [1.076, 9.705, 13.178], [8.639, 9.377, 13.586], [8.698, 3.843, 14.565], [7.182, 7.229, 20.407], [0.339, 9.661, 19.965], [0.193, 5.29, 23.874], [1.945, 3.996, 23.5], [7.003, 6.147, 18.689], [6.356, 2.799, 15.278], [0.188, 1.907, 20.323], [7.194, 0.039, 23.876], [3.695, 7.134, 20.33], [9.096, 9.962, 18.258], [8.946, 5.25, 21.916], [3.657, 2.7, 20.16], [1.945, 10.498, 21.919], [5.445, 5.25, 21.918], [5.445, 2.525, 22.113], [7.131, 1.948, 20.24], [5.445, 3.996, 23.501], [7.194, 6.661, 22.4], [1.49, 2.378, 18.139], [1.786, 7.6, 18.282], [0.227, 7.125, 20.323], [1.945, 2.524, 22.111], [7.439, 10.004, 15.809], [3.694, 2.849, 23.927], [3.694, 1.41, 22.402], [5.571, 3.304, 19.77], [7.195, 8.098, 23.928], [1.943, 5.25, 21.918], [1.944, 9.246, 23.502], [10.361, 4.436, 19.58], [7.06, 9.656, 19.702], [0.193, 6.66, 22.4], [5.445, 9.246, 23.502], [0.193, 1.41, 22.401], [1.944, 7.776, 22.109], [3.694, 0.04, 23.877], [2.043, 1.591, 15.077], [4.973, 10.245, 16.874], [2.025, 8.541, 20.047], [8.88, 7.117, 18.447], [7.193, 1.41, 22.402], [3.694, 6.661, 22.4], [5.372, 8.689, 20.09], [7.388, 4.444, 19.752], [3.503, 1.458, 16.997], [1.117, 4.595, 13.806], [9.578, 0.835, 12.608], [8.395, 5.105, 11.543], [5.96, 8.494, 12.714], [3.732, 3.572, 15.67], [2.659, 3.122, 13.733], [3.669, 6.47, 18.164], [3.66, 9.66, 19.705], [10.037, 1.055, 14.951], [5.588, 7.662, 18.362], [8.107, 7.824, 12.131], [10.075, 8.908, 15.743], [5.175, 4.97, 18.563], [0.06, 3.035, 15.949], [7.076, 0.647, 17.711], [5.522, 2.562, 17.934], [5.296, 8.508, 15.485], [10.193, 5.364, 16.66]]}, "structure_after_r2SCAN": {"cell_angstrom": [10.5, 10.5, 29.0], "elements": "O Si Si O O O Si O O O O Si O Si Si O Si Si O O O Si Si O O O O O O O O O Si O O O Si Si O O O Si O O O O Si O Si O Si O O O O Si O O Si Si O O Si Si O O Si O Si O O O Hf O O Hf O O Hf O O O Hf Hf Hf O O Hf O O Hf O O Hf O O O Hf O O O O O O Hf Hf O O O O O O O O O O O Hf Hf O O O O O O Hf Hf O O Hf O O Hf Hf Hf O O O O Hf O Hf Hf Hf O La O La O O O Lu Lu O O O La O O La La O La O", "tags": "11011110011110101111101110110111100101000000001100000110011111001001000012212211222112212211122211111112211121121222122111212212221122222111122111111111111111111111", "positions_angstrom": [[1.541, 2.523, 9.301], [1.731, 8.135, 9.231], [0.545, 3.571, 8.671], [1.003, 2.31, 12.009], [10.388, 4.422, 9.835], [7.474, 8.054, 15.106], [6.845, 4.048, 14.044], [4.433, 6.752, 5.084], [5.133, 9.379, 5.58], [8.751, 9.338, 10.509], [4.863, 5.535, 9.311], [9.682, 5.616, 10.575], [8.786, 3.101, 17.726], [8.955, 9.348, 6.721], [4.823, 9.601, 11.85], [5.259, 4.156, 5.14], [2.117, 9.014, 13.326], [0.448, 6.376, 13.13], [3.359, 9.01, 12.265], [5.117, 1.726, 9.929], [8.5, 2.497, 11.236], [8.358, 6.497, 7.975], [4.093, 1.689, 11.21], [6.571, 3.653, 12.503], [6.314, 5.584, 14.299], [4.256, 7.725, 7.522], [8.986, 6.61, 9.473], [9.468, 6.799, 13.668], [6.817, 6.023, 7.898], [3.778, 3.074, 11.901], [2.647, 9.423, 14.851], [1.57, 7.488, 13.414], [5.887, 0.433, 9.31], [9.848, 2.943, 7.697], [9.446, 10.3, 7.935], [4.8, 0.67, 12.302], [4.066, 5.213, 5.518], [1.282, 1.573, 10.596], [5.896, 3.523, 7.551], [5.955, 1.586, 5.625], [10.474, 4.151, 5.408], [6.244, 3.152, 6.005], [1.408, 8.662, 7.758], [2.59, 8.597, 5.517], [10.284, 9.016, 5.796], [8.441, 7.936, 7.295], [7.594, 3.764, 11.253], [10.34, 0.822, 10.192], [6.064, 0.06, 6.239], [7.864, 3.404, 5.818], [1.165, 8.214, 6.225], [2.559, 4.74, 5.071], [1.379, 4.453, 7.574], [7.494, 0.684, 9.329], [2.743, 0.866, 10.708], [1.242, 4.994, 6.022], [0.971, 6.608, 6.054], [2.536, 6.737, 9.156], [8.356, 9.451, 14.982], [9.024, 0.046, 9.496], [5.361, 9.646, 10.26], [6.955, 4.1, 9.812], [9.262, 3.897, 6.483], [3.867, 6.323, 8.311], [1.262, 8.835, 10.481], [5.434, 0.229, 7.739], [4.122, 8.143, 5.924], [0.223, 6.395, 11.488], [6.134, 4.733, 8.612], [9.126, 5.378, 7.124], [7.634, 10.082, 6.082], [3.843, 5.244, 7.118], [0.88, 10.621, 15.359], [4.978, 9.009, 21.654], [4.976, 11.732, 21.461], [-0.303, 1.563, 18.302], [8.477, 9.008, 21.653], [6.729, 6.522, 23.416], [-0.118, 7.039, 18.096], [1.184, 11.028, 17.389], [8.48, 11.732, 21.461], [-0.273, 4.082, 23.466], [8.477, 5.229, 23.042], [8.431, 4.104, 19.446], [8.218, 6.211, 15.253], [3.226, 6.523, 23.416], [8.475, 3.758, 21.653], [5.022, 5.032, 16.035], [3.226, 9.331, 23.468], [6.727, 4.081, 23.471], [8.443, 9.571, 19.352], [6.993, 5.757, 16.796], [1.716, 5.883, 18.233], [8.479, 10.478, 23.044], [-0.272, 9.331, 23.467], [-0.272, 1.273, 23.418], [4.288, 6.907, 15.862], [1.316, 4.35, 19.4], [0.926, 10.122, 13.248], [8.549, 9.642, 13.37], [8.433, 4.218, 14.462], [6.7, 8.266, 19.92], [-0.183, 10.655, 19.722], [-0.274, 6.523, 23.416], [1.478, 5.228, 23.042], [6.549, 7.036, 18.291], [6.074, 3.21, 15.159], [-0.289, 2.934, 19.898], [6.727, 1.271, 23.418], [3.209, 8.271, 19.81], [8.739, 10.834, 17.803], [8.479, 6.482, 21.458], [3.206, 3.567, 19.748], [1.478, 11.731, 21.461], [4.978, 6.483, 21.46], [4.978, 3.758, 21.655], [6.723, 2.956, 19.826], [4.978, 5.229, 23.043], [6.727, 7.894, 21.942], [1.089, 3.189, 17.784], [1.364, 8.437, 17.745], [-0.222, 8.18, 19.817], [1.478, 3.757, 21.653], [7.228, 10.509, 15.428], [3.228, 4.082, 23.468], [3.227, 2.642, 21.944], [5.142, 4.251, 19.428], [6.728, 9.33, 23.47], [1.476, 6.482, 21.459], [1.478, 10.478, 23.043], [9.958, 5.421, 19.273], [6.637, 10.661, 19.19], [-0.274, 7.893, 21.941], [4.978, 10.479, 23.044], [-0.274, 2.643, 21.943], [1.477, 9.009, 21.651], [3.227, 1.272, 23.419], [1.935, 1.912, 15.01], [4.783, 11.033, 16.587], [1.572, 9.628, 19.363], [8.419, 7.956, 18.023], [6.726, 2.643, 21.944], [3.227, 7.894, 21.942], [4.942, 9.729, 19.509], [6.919, 5.45, 19.485], [3.219, 2.06, 17.057], [0.938, 4.922, 13.675], [9.514, 1.131, 12.695], [8.449, 5.172, 11.532], [5.854, 8.751, 12.73], [3.401, 4.123, 15.377], [2.497, 3.354, 13.506], [3.239, 7.307, 17.703], [3.259, 10.773, 19.156], [9.903, 1.538, 15.043], [5.14, 8.537, 17.85], [7.907, 7.958, 12.031], [9.819, 9.336, 15.646], [4.716, 5.855, 18.254], [0.008, 3.725, 15.678], [6.833, 1.6, 17.051], [5.135, 3.426, 17.624], [5.106, 9.164, 15.272], [9.83, 5.975, 16.411]]}, "run_times": ["melt and quench of 2 cells with the learned potential PET-MAD, 64 runs (164 atoms): 2,238 to 6,788 s each on 4 vCPUs (AMD EPYC, Intel Xeon).", "r²SCAN relaxation, 128 runs (164 atoms): 142 to 1,430 s each on 16 vCPUs (AMD EPYC, Intel Xeon).", "HSE06 single point, 4 runs (164 atoms): 454 to 847 s each on 16 vCPUs (AMD EPYC, Intel Xeon)."]}